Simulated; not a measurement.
{"formula": "K2SrFeO4", "space_group": "I-4", "property": "magnetic ground state among collinear orders", "method": {"name": "r²SCAN+U (U = 2.5 eV on Fe)", "program": "dft", "known_error": "On oxides and halides with a U in our tests, it told rightly whether a magnet has a net moment or is an antiferromagnet in 158 of 184, missed measured ordered moments by 0.3 μB on average, and gave an order to 10 of 11 that really have none. Its competing phases and elements may have used any of our builds. Put on one zero, their energies agreed within 0.13 meV per atom in nine of ten, but about one magnetic run in fifty ended in another state."}, "notes": ["The moments are spins alone, and a site's is that within a sphere whose radius is about 0.4 of its atom's shortest bond.", "In our tests on oxides, the gap in r²SCAN with a U missed measured ones by 0.5 eV on average, and was about as often too wide as too narrow."], "caution": "Some of these results are doubtful; see the notes after them.", "structure": {"cell": {"a": 6.104, "c": 7.405}, "sites": [["K", "2a", 0, 0, 0], ["K", "2c", 0, 0.5, 0.25], ["Sr", "2b", 0, 0, 0.5], ["Fe", "2d", 0, 0.5, 0.75], ["O", "8g", 0.1774, 0.2909, 0.6603]], "relaxed_in": "r²SCAN+U (U = 2.5 eV on Fe)", "starting_structure": "a calculated one from the Alexandria database"}, "values": {"magnetic_order": "antiferromagnetic", "kind_of_order_is_decided_in_this_method": true, "net_moment_μB_per_formula_unit": 0.0, "site_moments_μB": {"Fe": [3.06, -3.06], "O": [0.1, -0.1]}, "list_of_orders": [{"order": "the ground state's order (spins opposed in half of the Fe–Fe pairs at 5.69 Å, all at 6.10 Å and all at 7.40 Å)", "energy_meV_per_magnetic_atom": -2.3}, {"order": "spins opposed in half of the Fe–Fe pairs at 5.69 Å, all at 6.10 Å and none at 7.40 Å", "energy_meV_per_magnetic_atom": -2.3}, {"order": "spins opposed in half of the Fe–Fe pairs at 5.69 Å, half at 6.10 Å and all at 7.40 Å", "energy_meV_per_magnetic_atom": -2.0}, {"order": "spins opposed in all of the Fe–Fe pairs at 5.69 Å, none at 6.10 Å and none at 7.40 Å", "energy_meV_per_magnetic_atom": -1.3}, {"order": "parallel spins", "energy_meV_per_magnetic_atom": 0}]}, "ground_state": {"method": "r²SCAN+U", "program": "dft", "energy_above_hull_meV_per_atom": 66}, "notes_on_the_results": {"notes": ["By their coarse meshes of k-points, the list's energies can be several meV off.", "Spins are opposed in half of the Fe–Fe pairs at 5.69 Å and in all at 6.10 Å. The spins form (111) layers 1.9 Å apart, two up and two down.", "This is the lowest state found from seven collinear starts. The list's distances and energies, per Fe, are from rougher runs with fewer k-points, on the structure relaxed from parallel spins. With the full k-points, and relaxed only where that promised a gain, this state lies 2.3 meV per Fe below parallel spins. Relaxing this order promised next to no gain, so its structure is the one to which the parallel start relaxed. The list leaves out further states, from −0.7 up.", "The electrons with a U may settle in several states, and this is the lowest that a search found in this cell."]}}